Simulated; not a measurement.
{"property": "hyperfine couplings of a paramagnetic defect, as ESR and ENDOR would see them", "host": "β-Si₃N₄", "formula": "Si3N4", "defect": "Ga on a site of Si", "symbol": "Ga_Si", "charge": 0, "spin_S": "1/2", "method": "Every coupling is calculated by DFT, and not measured, in the plane-wave PAW program VASP 6.6.1 (a patched build), with the tensors as in Szász, Hornos, Marsman and Gali (Phys. Rev. B 88, 075202). Each is under its method's name: the screened hybrid HSE06; DD-PBE0, an unscreened hybrid with a share of 1/ε∞ = 0.248 of exact exchange (with ε∞ from r²SCAN in our DFT code); the meta-GGA r²SCAN; or the GGA PBEsol. With less exact exchange a trapped carrier tends to spread further. The cell has 168 sites, on r²SCAN's lattice from our DFT code, with the Γ point alone, a cutoff of 405 eV and the PAW files Ga_d_GW, N and Si_GW. The starting structure and the spin came from an earlier search over sites, shapes and spins, in r²SCAN and HSE06 in our DFT code. HSE06 relaxed it at that spin, aiming at forces under 0.05 eV/Å. Each method was then made self-consistent at that one structure and spin, from HSE06's orbitals. The contact term includes VASP's perturbative term for the core's polarisation at N, which VASP finds with a GGA's potential in every method. It leaves out the frozen core's polarisation at Ga and Si. The calculation is scalar-relativistic, with no spin–orbit coupling, and so has no g shift and no orbital term. It has no vibrations either. Nuclear spins, moments and abundances are from EasySpin's table, after Stone (IAEA INDC(NDS)-0658 and 0650).", "lab_check": "For nuclei other than transition-metal guests' own, the method passed its check against 73 measured couplings of 45 centres: HSE06's median error in a coupling's size was 7%, with 65 within 30%. DD-PBE0's was 7%, r²SCAN's 10% and PBEsol's 19%. HSE06's median error in 16 measured quadrupole couplings' sizes was 8%, and 58 of 71 centres had the point group of their source's model. Signs weren't checked, and many of the measured values were read from abstracts or from others' tables. Another 8 measured centres have no finished calculation.", "known_error": "In tests in HSE06 on a few centres, the largest coupling of the atom with the most spin changed by up to 7% in a cell twice as large (5 centres, in SiC, AlN, Si₃N₄ and HfO₂), by up to 3% with a higher cutoff and finer grids (9 centres), and by under 1% when relaxed further (10). In the first two of those tests, weaker couplings changed by up to 11% and 6%. All of those were at the Γ point. For five more centres in smaller cells of InGaZnO₄, In₂O₃ and ZnO, three of them at a mean-value point, the higher cutoff and finer grids changed none by over 4%. In narrower gaps the spin reaches further, and the errors are larger: for Se⁺ in Si, in PBEsol, 512 sites on a mesh changed the nearest Si's coupling by about 20%, and a weaker one by over a factor of two. Each PAW file was tested on a few small radicals or free ions, against all-electron X2C in PySCF in the same functional, with the coupling's operator by our own code. Each isotope below has VASP's error in a for the worst test with s-like spin, and for the worst with pure p or d spin, whose a comes from polarisation alone, where there was such a test. Those errors are percentages of the all-electron HSE06 value, and a positive one lies on the side away from zero. With p or d spin, much of r²SCAN's and PBEsol's difference from HSE06 in a is this error in the core's treatment, so b and the atoms' spins compare the functionals more fairly. The field gradients weren't tested in that way. Quadrupole couplings of B, Zn, Ga, Ge and In may be somewhat off. Searching 47 defects again, with three times the random moves, found a state that was over 0.1 eV lower at 5 of their 154 stable charges (3%), all in oxides.", "definitions": "Couplings are for H = S·A·I, with the state's whole spin S, and include the sign of the isotope's magnetic moment. The isotropic part a is the contact term. The axial part b is half of the dipolar principal value of largest size, so an axial tensor has a + 2b along its axis and a − b across it. At g = 2, 28.0 MHz splits a line by 1 mT. Vzz is the electric field gradient's principal value of largest size, and η is |Vxx − Vyy|/|Vzz|. In the methods other than HSE06, b and Vzz are from the principal values whose axes lie nearest to HSE06's. An atom's spin is the net spin, in electrons, of all the space that is nearer to it than to any other atom, so a vacancy's is shared among its neighbours. The parts by angular momentum are those within its PAW sphere, which misses much of a diffuse orbital and can take in some of a neighbour's. Places are in Å from the defect's middle. They and the axes are in the Cartesian frame of the primitive cell below. A small v is a vacancy.", "structure_in_HSE06": {"in_words": "One Ga lies on a 4-fold site of Si, with 4 N at 1.85 to 1.95 Å.", "atoms_as_element_x_y_z_spin": ["Ga 0.00 0.00 0.00 0.00", "N 0.81 -0.52 -1.58 0.01", "N 0.82 -0.51 1.58 0.01", "N -0.31 1.83 0.00 0.00", "N -1.81 -0.74 0.00 0.71"]}, "spin_on_all_atoms_by_element": {"HSE06": {"Ga": -0.01, "N": 1.01, "Si": 0.0}, "DD-PBE0": {"Ga": -0.01, "N": 1.01, "Si": 0.0}, "r²SCAN": {"Ga": -0.01, "N": 1.01, "Si": -0.01}, "PBEsol": {"Ga": 0.0, "N": 0.99, "Si": 0.01}}, "isotopes": {"⁶⁹Ga": {"I": "3/2", "γ/2π_MHz/T": 10.248, "Q_barn": 0.171, "natural_abundance_percent": 60.108, "tests_on_radicals": {"with s-like spin": {"all_electron_a_in_HSE06_MHz": 1783, "VASP's_error_percent": {"HSE06": -1, "r²SCAN": -3, "PBEsol": 0}}, "with pure p spin": {"all_electron_a_in_HSE06_MHz": -310, "VASP's_error_percent": {"HSE06": 22, "r²SCAN": 31, "PBEsol": 5}}, "VASP's_error_in_b_in_HSE06_percent": -2}}, "¹⁴N": {"I": "1", "γ/2π_MHz/T": 3.078, "Q_barn": 0.02044, "natural_abundance_percent": 99.632, "tests_on_radicals": {"with s-like spin": {"all_electron_a_in_HSE06_MHz": 127, "VASP's_error_percent": {"HSE06": 2, "r²SCAN": 13, "PBEsol": 5}}, "with pure p spin": {"all_electron_a_in_HSE06_MHz": 26.2, "VASP's_error_percent": {"HSE06": 6, "r²SCAN": 67, "PBEsol": 22}}, "VASP's_error_in_b_in_HSE06_percent": 3}}, "²⁹Si": {"I": "1/2", "γ/2π_MHz/T": -8.465, "natural_abundance_percent": 4.6832, "tests_on_radicals": {"with s-like spin": {"all_electron_a_in_HSE06_MHz": -416, "VASP's_error_percent": {"HSE06": 1, "r²SCAN": -5, "PBEsol": 2}}, "with pure p spin": {"all_electron_a_in_HSE06_MHz": -145, "VASP's_error_percent": {"HSE06": 3, "r²SCAN": -15, "PBEsol": 8}}, "VASP's_error_in_b_in_HSE06_percent": -1}}}, "about_the_shells": "No symmetry was imposed on the runs. The approximate point group has those of the crystal's operations that keep the nearby atoms within 0.07 Å (0.2 Å in a flexible network, if its bonds match), and the main spins and their couplings within 15%, in HSE06 or on a mesh if one was run. Spins and tensors are averaged over it, since the supercell and its k-point often have less symmetry than the defect. Where they split like nuclei by more than that, the group found is too low. A shell is the nuclei of one element that lie about as far from the defect's middle and whose principal values match within about 5% of the largest, by symmetry or by chance. Its values are their mean, and its place, neighbours and axis are those of one of them. Only the defect's own atoms, those with the most spin and the most strongly coupled are given, and none that lies nearly as close to the defect's image in the next cell. The values are for one frozen structure, whose spin can be gathered on fewer atoms than ESR finds. A real centre that hops or tunnels between like distortions shows their average, and one on another of the host's sites may differ.", "approximate_point_group": "Cs", "shells": [{"nucleus": "⁶⁹Ga", "count": 1, "role": "the defect's own", "place_Å": "0.00 0.00 0.00", "from_the_nearest_atom_with_the_most_spin_Å": 1.95, "neighbours": "4 N at 1.85 to 1.95 Å", "spin_on_each_atom": {"HSE06": -0.005, "DD-PBE0": -0.005, "r²SCAN": -0.005, "PBEsol": -0.002}, "spin_in_its_sphere_in_HSE06": {"s": -0.003, "p": -0.009, "d": 0.005}, "isotropic_a_MHz": {"HSE06": -58.1, "DD-PBE0": -58.0, "r²SCAN": -56.5, "PBEsol": -41.5}, "axial_b_MHz": {"HSE06": -1.85, "DD-PBE0": -1.86, "r²SCAN": -1.99, "PBEsol": -1.43}, "principal_values_in_HSE06_MHz": [-61.8, -57.4, -55.1], "axis_of_b_in_HSE06": "0.69 0.72 0.00", "quadrupole_coupling_eQVzz/h_MHz": {"HSE06": 26.1, "DD-PBE0": 26.2, "r²SCAN": 23.1, "PBEsol": 18.9}, "η_in_HSE06": 0.32}, {"nucleus": "¹⁴N", "count": 1, "role": "the one with the most spin in HSE06", "place_Å": "-1.81 -0.74 0.00", "neighbours": "2 Si at 1.77 Å and 1 Ga at 1.95 Å", "spin_on_each_atom": {"HSE06": 0.705, "DD-PBE0": 0.709, "r²SCAN": 0.628, "PBEsol": 0.466}, "spin_in_its_sphere_in_HSE06": {"s": 0.019, "p": 0.476}, "isotropic_a_MHz": {"HSE06": 27.0, "DD-PBE0": 26.6, "r²SCAN": 43.0, "PBEsol": 13.5}, "core's_part_of_a_in_HSE06_MHz": -35.0, "axial_b_MHz": {"HSE06": 35.0, "DD-PBE0": 35.2, "r²SCAN": 31.9, "PBEsol": 22.9}, "principal_values_in_HSE06_MHz": [97.0, -8.23, -7.68], "axis_of_b_in_HSE06": "0.00 0.00 1.00", "quadrupole_coupling_eQVzz/h_MHz": {"HSE06": 3.77, "DD-PBE0": 3.8, "r²SCAN": 3.07, "PBEsol": 1.63}, "η_in_HSE06": 0.33}, {"nucleus": "²⁹Si", "count": 2, "place_Å": "-1.92 -2.50 0.00", "from_the_nearest_atom_with_the_most_spin_Å": 1.77, "neighbours": "4 N at 1.72 to 1.77 Å", "spin_on_each_atom": {"HSE06": 0.001, "DD-PBE0": 0.001, "r²SCAN": -0.001, "PBEsol": 0.002}, "spin_in_its_sphere_in_HSE06": {"s": -0.003, "p": -0.007, "d": 0.005}, "isotropic_a_MHz": {"HSE06": 25.5, "DD-PBE0": 25.5, "r²SCAN": 23.8, "PBEsol": 16.3}, "axial_b_MHz": {"HSE06": 0.2, "DD-PBE0": 0.2, "r²SCAN": 0.22, "PBEsol": 0.23}, "principal_values_in_HSE06_MHz": [25.9, 25.3, 25.2], "axis_of_b_in_HSE06": "0.78 -0.63 0.00"}, {"nucleus": "¹⁴N", "count": 2, "place_Å": "-1.68 -0.69 2.82", "from_the_nearest_atom_with_the_most_spin_Å": 2.82, "neighbours": "3 Si at 1.74 to 1.76 Å", "spin_on_each_atom": {"HSE06": 0.101, "DD-PBE0": 0.1, "r²SCAN": 0.109, "PBEsol": 0.101}, "spin_in_its_sphere_in_HSE06": {"s": 0.004, "p": 0.074}, "isotropic_a_MHz": {"HSE06": 7.0, "DD-PBE0": 6.91, "r²SCAN": 8.86, "PBEsol": 4.35}, "core's_part_of_a_in_HSE06_MHz": -5.61, "axial_b_MHz": {"HSE06": 5.77, "DD-PBE0": 5.71, "r²SCAN": 6.14, "PBEsol": 5.27}, "principal_values_in_HSE06_MHz": [18.5, 1.24, 1.23], "axis_of_b_in_HSE06": "0.00 0.00 1.00", "quadrupole_coupling_eQVzz/h_MHz": {"HSE06": -1.35, "DD-PBE0": -1.36, "r²SCAN": -1.29, "PBEsol": -1.32}, "η_in_HSE06": 0.05}, {"nucleus": "²⁹Si", "count": 2, "place_Å": "-0.06 0.00 2.92", "from_the_nearest_atom_with_the_most_spin_Å": 3.48, "neighbours": "4 N at 1.68 to 1.76 Å", "spin_on_each_atom": {"HSE06": 0.0, "DD-PBE0": 0.0, "r²SCAN": 0.0, "PBEsol": 0.001}, "spin_in_its_sphere_in_HSE06": {"s": -0.001, "p": -0.001, "d": 0.001}, "isotropic_a_MHz": {"HSE06": 4.66, "DD-PBE0": 4.61, "r²SCAN": 5.23, "PBEsol": 3.99}, "axial_b_MHz": {"HSE06": -0.37, "DD-PBE0": -0.37, "r²SCAN": -0.35, "PBEsol": -0.27}, "principal_values_in_HSE06_MHz": [5.09, 4.97, 3.92], "axis_of_b_in_HSE06": "0.59 0.20 0.78"}, {"nucleus": "²⁹Si", "count": 4, "place_Å": "-1.89 -2.42 2.90", "from_the_nearest_atom_with_the_most_spin_Å": 3.35, "neighbours": "4 N at 1.73 to 1.74 Å", "spin_on_each_atom": {"HSE06": 0.0, "DD-PBE0": 0.0, "r²SCAN": 0.0, "PBEsol": 0.001}, "spin_in_its_sphere_in_HSE06": {"p": -0.001, "d": 0.001}, "isotropic_a_MHz": {"HSE06": 4.45, "DD-PBE0": 4.39, "r²SCAN": 5.13, "PBEsol": 4.09}, "axial_b_MHz": {"HSE06": -0.5, "DD-PBE0": -0.5, "r²SCAN": -0.48, "PBEsol": -0.36}, "principal_values_in_HSE06_MHz": [5.03, 4.87, 3.46], "axis_of_b_in_HSE06": "0.05 -0.57 0.82"}, {"nucleus": "²⁹Si", "count": 2, "place_Å": "-4.14 -3.94 -1.46", "from_the_nearest_atom_with_the_most_spin_Å": 4.22, "neighbours": "4 N at 1.72 to 1.74 Å", "spin_on_each_atom": {"HSE06": 0.0, "DD-PBE0": 0.0, "r²SCAN": 0.0, "PBEsol": 0.0}, "isotropic_a_MHz": {"HSE06": 1.37, "DD-PBE0": 1.33, "r²SCAN": 1.73, "PBEsol": 1.74}, "axial_b_MHz": {"HSE06": -0.18, "DD-PBE0": -0.18, "r²SCAN": -0.15, "PBEsol": -0.11}, "principal_values_in_HSE06_MHz": [1.59, 1.51, 1.02], "axis_of_b_in_HSE06": "0.64 0.75 0.17"}, {"nucleus": "²⁹Si", "count": 2, "place_Å": "2.36 -1.19 1.48", "from_the_nearest_atom_with_the_most_spin_Å": 4.45, "neighbours": "4 N at 1.69 to 1.75 Å", "spin_on_each_atom": {"HSE06": 0.0, "DD-PBE0": 0.0, "r²SCAN": -0.001, "PBEsol": -0.001}, "isotropic_a_MHz": {"HSE06": 1.28, "DD-PBE0": 1.26, "r²SCAN": 1.53, "PBEsol": 1.54}, "axial_b_MHz": {"HSE06": -0.13, "DD-PBE0": -0.13, "r²SCAN": -0.12, "PBEsol": -0.1}, "principal_values_in_HSE06_MHz": [1.47, 1.34, 1.02], "axis_of_b_in_HSE06": "0.94 0.06 0.35"}], "agreement_between_methods": {"about": "Each is against HSE06. The overlap is 1 − Σ|s − s′|/Σ(|s| + |s′|) over all atoms, and is 1 where their spins are the same. The counts and the mean are over the shells above that have a principal value of 5 MHz or more in HSE06, and the mean is of the changes' sizes, in the principal value whose axis lies nearest to that of HSE06's largest. DD-PBE0 has nearly HSE06's share of exact exchange in this host, so their agreement is little test.", "DD-PBE0": {"overlap_of_the_atoms'_spins": 1.0, "shells_with_the_same_sign_of_a": "6 of 6", "same_strongest_shell": true, "mean_change_in_the_largest_principal_value_percent": 1}, "r²SCAN": {"overlap_of_the_atoms'_spins": 0.92, "shells_with_the_same_sign_of_a": "6 of 6", "same_strongest_shell": true, "mean_change_in_the_largest_principal_value_percent": 10}, "PBEsol": {"overlap_of_the_atoms'_spins": 0.76, "shells_with_the_same_sign_of_a": "6 of 6", "same_strongest_shell": true, "mean_change_in_the_largest_principal_value_percent": 24}}, "host_crystal": {"space_group": "P6_3/m", "primitive_cell_Å": ["0.0000 0.0000 -2.9061", "3.8027 -6.5865 0.0000", "-7.6055 0.0000 0.0000"], "supercell_matrix": [[0, 2, 1], [0, 1, -1], [-4, -1, 0]], "nearest_image_Å": 13.2}, "run_times": ["a rough start in PBEsol or PBEsol+U, an HSE06 relaxation, and the couplings in HSE06 and then in the three other methods, in VASP (168 atoms): 4,470 s on 16 vCPUs (AMD EPYC)."]}